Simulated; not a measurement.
{"formula": "SrMgIn3", "space_group": "I-4m2", "property": "Raman spectrum", "method": {"name": "harmonic modes at Γ, from force constants by perturbation theory in r²SCAN", "program": "The DFT code, with our own scripts for the modes and their symmetries", "known_error": "In our tests on 8 metals, half of 23 measured Raman lines were met within 2.1%, but three were 13 to 15% off."}, "notes": ["The lines' areas aren't calculated.", "The k-points can move a metal's low modes far: in our tests a denser mesh raised one by half in one metal, and made a large imaginary one real in another."], "caution": "Some of these results are doubtful; see the notes after them.", "values": {"lines_allowed_by_symmetry": 8, "strongest_line_cm-1": null, "strongest_line_percent_of_area": null, "strongest_line_efficiency_1e-9_per_cm_per_sr": null, "total_efficiency_1e-9_per_cm_per_sr": null, "lines": [{"frequency_cm-1": 52, "symmetry": "E", "kinetic_energy_and_motion": "In 95%"}, {"frequency_cm-1": 76, "symmetry": "B2", "kinetic_energy_and_motion": "Sr 80%, In 20%"}, {"frequency_cm-1": 94, "symmetry": "E", "kinetic_energy_and_motion": "Sr 75%, In 23%"}, {"frequency_cm-1": 119, "symmetry": "B2", "kinetic_energy_and_motion": "In 93%"}, {"frequency_cm-1": 133, "symmetry": "E", "kinetic_energy_and_motion": "In 94%"}, {"frequency_cm-1": 169, "symmetry": "A1", "kinetic_energy_and_motion": "In 100%"}, {"frequency_cm-1": 202, "symmetry": "B2", "kinetic_energy_and_motion": "Mg 88%"}, {"frequency_cm-1": 203, "symmetry": "E", "kinetic_energy_and_motion": "Mg 87%"}], "optical_modes_by_where_symmetry_allows_them": {"Raman": "A1", "Raman and infrared": "3B2 + 4E"}}, "structure": {"cell": {"a": 4.697, "c": 12.68}, "sites": [["Sr", "2a", 0, 0, 0], ["Mg", "2c", 0, 0.5, 0.25], ["In", "2d", 0, 0.5, 0.75], ["In", "4e", 0, 0, 0.389]], "relaxed_in": "r²SCAN", "starting_structure": "a calculated one from the Materials Project"}, "ground_state": {"method": "r²SCAN", "program": "dft", "energy_above_hull_meV_per_atom": 0, "magnetic_order": "none"}, "notes_on_the_results": {"notes": ["In r²SCAN the crystal has no gap, so any laser would be in resonance.", "A separate calculation of its harmonic spectrum, by frozen waves, found no imaginary mode at its own wavevectors.", "The remaining notes are on the crystal's structure and ground state.", "Learned potentials relaxed some other structures of this formula and put them higher, and DFT didn't calculate them, so one may still be lower."]}, "run_times": {"this_property": ["r²SCAN DFPT Γ-point phonons with their ground state (5 atoms, 800 k-points): 4.5 min on 16 vCPUs (AMD EPYC)."]}}